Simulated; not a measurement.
{"formula": "BiSc(BO3)2", "space_group": "R-3", "property": "point defect", "of": {"defect": "B vacancy"}, "method": {"name": "r²SCAN supercell at one k-point, searched from several starting structures in PBEsol, corrected for its size, and set against HSE06's band edges", "program": "VASP 6.6.1, with our DFT code for the band edges and the permittivity, and pydefect 0.10.1 for the correction"}, "notes": ["Charges from +3 to −3 were calculated, in a supercell of 80 atoms whose images lie 9.9 Å apart. There, at one mean-value k-point, away from Γ, VASP relaxed 36 defect structures with PBEsol, and then, with r²SCAN, the best at each charge that the defect held. A relaxation stops, often at its first step in the second functional, once it is predicted to gain under 4 meV more in the first or 8 meV in the second, and that gain is counted. One that runs out of steps may have up to 50 meV left. The size correction (after Kumagai and Oba) uses a static permittivity of 19 to 22 by axis.", "At a charge of −1 or above, the vacancy's holes can bond the anions around it in many ways. So further starting structures brought those anions together, or moved one towards the empty site. The most promising new structures, if any, were also relaxed in r²SCAN, and count where it finds them clearly lower. A still lower one isn't ruled out.", "Only the nearest neighbours are listed, so longer bonds may be left out. In such a compound of Bi, HSE06's gap may be too wide as well as too narrow, and the levels' depths err with it. The edges' error also passes into the formation energies of charged states, and of those with a shallow or localised carrier.", "The remaining notes are on the crystal's structure and ground state.", "With spin–orbit coupling a gap in r²SCAN is usually too narrow, so it needn't be nearer the real one than the gap without."], "caution": "Some of these results are doubtful; see the notes after them.", "structure": {"cell": {"a": 4.949, "c": 16.133}, "sites": [["Bi", "3a", 0, 0, 0], ["Sc", "3b", 0, 0, 0.5], ["B", "6c", 0, 0, 0.2438], ["O", "18f", 0.0341, 0.2937, 0.2448]], "relaxed_in": "r²SCAN", "starting_structure": "a calculated one, made by putting other elements into a structure from the Materials Project or the Crystallography Open Database and relaxing it with the learned potential PET-OMat"}, "values": {"host_band_gap_eV": 5.13, "stable_charges": [2, 1, -3], "further_charges_may_be_stable": true, "transition_levels": [{"charges": "+2/+1", "above_valence_band_eV": 0.87, "below_conduction_band_eV": 4.26}, {"charges": "+1/-3", "above_valence_band_eV": 1.55, "below_conduction_band_eV": 3.58}], "formation_energy_with_fermi_level_at_valence_band_top_eV": {"+2": 1.7, "+1": 2.57, "0": 4.29, "-1": 5.76, "-2": 7.29, "-3": 8.77}, "formation_energy_with_fermi_level_in_mid_gap_eV": 1.08, "growth_for_these_energies": {"favours_the_defect": "most", "chemical_potentials_from_elements_at_0_K_eV": {"B": -5.04}, "in_equilibrium_with": ["O₂ gas at 1000 K and 1 bar", "solid Bi₄O₃(BO₃)₂ from the Materials Project", "solid ScBO₃ from the Materials Project"]}, "opposite_growth": {"chemical_potentials_from_elements_at_0_K_eV": {"B": -3.16}, "in_equilibrium_with": ["elemental Bi", "solid Bi₃B₅O₁₂ from the Materials Project", "solid ScBO₃ from the Materials Project"], "adds_to_formation_energy_eV": 1.88}, "unpaired_electrons": {"+2": 1, "+1": 0, "-3": 0}, "capture_of_a_carrier": {"charge_before": 1, "captures": "electron", "zero_phonon_line_eV": 3.41, "relaxation_energy_eV": 3.03, "mean_phonon_energy_meV": 32, "huang_rhys_factor": 94.3, "classical_barrier_to_nonradiative_capture_eV": 0.01, "emission_peak_if_radiative_eV": null, "emission_width_at_300_K_eV": null}}, "ground_state": {"method": "r²SCAN", "program": "our DFT code", "energy_above_hull_meV_per_atom": 0, "magnetic_order": "none"}, "notes_on_the_results": {"notes": ["Aligned by the mean electrostatic potential, HSE06's valence-band top lies 0.59 eV below r²SCAN's, and its conduction-band bottom 0.35 eV above r²SCAN's, whose gap is 4.18 eV with the supercell's settings. These values leave out spin–orbit coupling, which narrows the ground state's gap by 0.79 eV. Unless it is said below, a deep level stays put while those edges move, so its depth changes by that edge's shift.", "The level (+1/−3) takes more than one electron at once (negative U), and there the charge 0 lies 0.17 eV higher, −1 lies 0.09 eV higher and −2 lies 0.07 eV higher.", "At a charge of −3, its 3 nearest O (at first 1.38 Å away) move about 0.35 Å outwards. At a charge of +1, one O atom nearby moves 1.3 Å, into the empty site, and then has 2 O at 1.45 Å. At a charge of +2, with one unpaired electron and 86% of the atoms' spin on three O, one O atom nearby moves 1.3 Å, into the empty site, and then has 2 O at 1.36 Å.", "At a charge of −1 it or the atoms near it can rearrange, but the best such structure that was found misses being stable by 0.09 eV where it comes nearest: its 3 nearest O (at first 1.38 Å away) move by up to 0.3 Å outwards and 0.3 Å inwards, and two O have formed a bond of 1.46 Å.", "At a charge of +1 the defect can capture an electron from the conduction-band bottom, which frees 3.41 eV. The atoms then move, by 6.4 amu^½ Å in mass-weighted distance, and give 3.03 eV to phonons, so the emission peaks at 0.38 eV. Of that relaxation, 0.32 eV is the correction for the cell's size, mostly for the ions' polarisation beyond it. The motion and its forces are only those within the cell. By the forces that set off that motion, the phonons' mean energy is 32 meV, and so the Huang–Rhys factor is 94. That makes the band 0.73 eV wide at half its height in the cold, and 0.99 eV at 300 K. The two states' parabolas cross 0.01 eV up, which is the classical barrier to capture without light. Any error in HSE06's gap passes into these energies. This capture is at the level (+1/0), 1.72 eV above the valence-band top and 3.41 eV below the conduction-band bottom. That isn't among the levels above, since the state at a charge of 0 misses being stable by 0.17 eV where it comes nearest. In that state, with one unpaired electron and 82% of the atoms' spin on two O, one O atom nearby moves 1.0 Å, and then has 1 O at 1.34 Å. Stiff modes rule the phonons' mean energy, so the Huang–Rhys factor is a lower bound. By these energies so much of what the capture frees goes to phonons that it would hardly give light, so its peak and width are only for information. The electron is taken from its band's edge, though by this method it first traps itself in this crystal, by 0.74 eV, which would lower the zero-phonon line by as much. In our tests in GaN, this method's emission peaks were 0.15 to 0.9 eV too low.", "These numbers aren't settled, and are only for information. With the Fermi level at the valence-band top, the formation energy came out at 2.70 eV at a charge of +3.", "O₂ is taken as no richer than at 1000 K and 1 bar, and all else is at 0 K. With the Fermi level less than 2.21 eV below the conduction-band bottom its energy is below zero, so it would form until it had pushed the Fermi level back.", "The remaining notes are on the crystal's structure and ground state.", "Without spin–orbit coupling, a wide gap in r²SCAN of an oxide of Bi is typically within about 10% of the measured edge of absorption."], "on_the_method": {"known_error": "This sort of defect wasn't checked systematically, but donors' levels deeper than 0.1 eV were 0.4 eV from measured ones on average, and anion vacancies' 0.6 eV; formation energies were 0.5 eV off for Schottky and Frenkel pairs, nearly all in halides, and a like calculation of neutral oxygen vacancies was 0.8 eV off."}}, "run_times": {"this_property": ["Our DFT code, r²SCAN single point (10 atoms, 98 k-points): 6 s on 4 vCPUs (AMD EPYC).", "Our DFT code, HSE06 single point with band energies (10 atoms, 4×4×4 k-mesh, bands at 2 k-points): 20 s on 16 vCPUs (AMD EPYC).", "Our DFT code, r²SCAN single point with band energies (10 atoms, 196 k-points, bands at 4 k-points): 7 s on 4 vCPUs (AMD EPYC).", "Our DFT code, r²SCAN DFPT Γ-point phonons, permittivity and Born charges with their ground state (10 atoms, 98 k-points, further k-points of its own for the field's response): 19 s on 16 vCPUs (AMD EPYC).", "pydefect, finite-size charge corrections, 39 runs: 1 to 4 s each on 4 vCPUs, summing to 98 s.", "Its runs, timed or not, include those on the perfect crystal, and any on an element, but not those behind its hull of competing phases."]}}